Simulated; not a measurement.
{"series": "H that takes the H off one passivated site (at H162, a dangling bond on Si, backed by two C and one N) in a stack of nitrided SiO₂ on 4H-SiC(11-20), by that H", "what_changes": "that H", "about": "These values are gathered from the members' own records, and the series may have further members that aren't given here. A pair of members is compared in the methods that have both. The methods disagree on it if two put it in opposite orders, each by more than any stated margin, and it's otherwise too close to tell if one is within that margin. Signs are counted likewise. A percentage is null where the mean size is within the margin. Agreement between methods doesn't show that they're right.", "quantities": [{"quantity": "the barrier from the start, in eV", "methods_and_checks": ["Plane-wave PAW DFT, with waves that fade out about a cutoff of 510 eV and end at 561, the one k-point (¼, ¼, ¼) and 0.01 eV of Gaussian smearing. A learned potential proposed each route, and r²SCAN and HSE06 each relaxed its ends and its elastic band, unless a member's note says otherwise. The other hybrids are single points on HSE06's path, and the other functionals on r²SCAN's. Each member has its own lowest route, so the partner atoms can differ, as well as what the series changes. A route has a start and an end. Each is this route's own local minimum, with the reactants or the products side by side, and their lowest form can lie well under it. A site alone was relaxed once from the clean stack's structure, with no search for lower forms. Against 10 measured activation energies of H₂'s reaction with dangling bonds and of the H's loss, with zero-point terms, HSE06 was 0.35 eV off on average (16% of their size). That missed our marks, but beat predicting no change between like cases. The others' mean misses were: HISS 0.36 eV (17%), r²SCAN 0.39 eV (18%). At the Si and Ge of a channel, its barriers counted from H₂ in the gas were on average 0.33 eV too low (21%), and its energies to free an H atom 0.48 eV too high (18%). Some of the measured barriers count from H₂ dissolved in the oxide, which could move that first error by 0.1 eV (6%) either way. Those are all in Si, SiGe, SiC or SiO₂, and no other material's, passivant's or step's energy was checked."], "members": [{"member": "H in a bond of the channel, with the charge +1", "note": "The step is Si–H + H in a bond of the channel → bare Si + H₂, in a cell of charge +1. In HSE06 and r²SCAN H253 starts on C158 alone, and not midway in a bond.", "HSE06": 0.82, "HISS": 0.93, "r²SCAN": 0.78}, {"member": "a proton on an anion", "note": "The step is Si–H + H on an anion → bare Si + H₂, in a cell of charge +1.", "HSE06": 2.12, "HISS": 2.32, "r²SCAN": 2.0}], "agreement": {"margin": 0.05, "all methods": {"on_each_member's_sign": {"agree": 2, "disagree": 0}, "on_each_pair's_order": {"agree": 1, "disagree": 0}}, "HISS against HSE06": {"on_each_member's_sign": {"agree": 2, "disagree": 0}, "on_each_pair's_order": {"agree": 1, "disagree": 0}, "mean_difference": 0.155, "mean_absolute_difference_as_percent_of_the_mean_size": 10.5, "mean_absolute_difference_in_changes_between_members_as_percent_of_their_mean_size": 6.9}, "r²SCAN against HSE06": {"on_each_member's_sign": {"agree": 2, "disagree": 0}, "on_each_pair's_order": {"agree": 1, "disagree": 0}, "mean_difference": -0.08, "mean_absolute_difference_as_percent_of_the_mean_size": 5.4, "mean_absolute_difference_in_changes_between_members_as_percent_of_their_mean_size": 6.2}}}, {"quantity": "the reverse barrier, in eV", "methods_and_checks": ["Plane-wave PAW DFT, with waves that fade out about a cutoff of 510 eV and end at 561, the one k-point (¼, ¼, ¼) and 0.01 eV of Gaussian smearing. A learned potential proposed each route, and r²SCAN and HSE06 each relaxed its ends and its elastic band, unless a member's note says otherwise. The other hybrids are single points on HSE06's path, and the other functionals on r²SCAN's. Each member has its own lowest route, so the partner atoms can differ, as well as what the series changes. A route has a start and an end. Each is this route's own local minimum, with the reactants or the products side by side, and their lowest form can lie well under it. A site alone was relaxed once from the clean stack's structure, with no search for lower forms. Against 10 measured activation energies of H₂'s reaction with dangling bonds and of the H's loss, with zero-point terms, HSE06 was 0.35 eV off on average (16% of their size). That missed our marks, but beat predicting no change between like cases. The others' mean misses were: HISS 0.36 eV (17%), r²SCAN 0.39 eV (18%). At the Si and Ge of a channel, its barriers counted from H₂ in the gas were on average 0.33 eV too low (21%), and its energies to free an H atom 0.48 eV too high (18%). Some of the measured barriers count from H₂ dissolved in the oxide, which could move that first error by 0.1 eV (6%) either way. Those are all in Si, SiGe, SiC or SiO₂, and no other material's, passivant's or step's energy was checked."], "members": [{"member": "H in a bond of the channel, with the charge +1", "note": "The step is Si–H + H in a bond of the channel → bare Si + H₂, in a cell of charge +1. In HSE06 and r²SCAN H253 starts on C158 alone, and not midway in a bond.", "HSE06": 1.0, "HISS": 1.08, "r²SCAN": 0.98}, {"member": "a proton on an anion", "note": "The step is Si–H + H on an anion → bare Si + H₂, in a cell of charge +1.", "HSE06": 0.39, "HISS": 0.49, "r²SCAN": 0.34}], "agreement": {"margin": 0.05, "all methods": {"on_each_member's_sign": {"agree": 2, "disagree": 0}, "on_each_pair's_order": {"agree": 1, "disagree": 0}}, "HISS against HSE06": {"on_each_member's_sign": {"agree": 2, "disagree": 0}, "on_each_pair's_order": {"agree": 1, "disagree": 0}, "mean_difference": 0.09, "mean_absolute_difference_as_percent_of_the_mean_size": 12.9, "mean_absolute_difference_in_changes_between_members_as_percent_of_their_mean_size": 3.3}, "r²SCAN against HSE06": {"on_each_member's_sign": {"agree": 2, "disagree": 0}, "on_each_pair's_order": {"agree": 1, "disagree": 0}, "mean_difference": -0.035, "mean_absolute_difference_as_percent_of_the_mean_size": 5.0, "mean_absolute_difference_in_changes_between_members_as_percent_of_their_mean_size": 4.9}}}, {"quantity": "the reaction energy, in eV", "methods_and_checks": ["Plane-wave PAW DFT, with waves that fade out about a cutoff of 510 eV and end at 561, the one k-point (¼, ¼, ¼) and 0.01 eV of Gaussian smearing. A learned potential proposed each route, and r²SCAN and HSE06 each relaxed its ends and its elastic band, unless a member's note says otherwise. The other hybrids are single points on HSE06's path, and the other functionals on r²SCAN's. Each member has its own lowest route, so the partner atoms can differ, as well as what the series changes. A route has a start and an end. Each is this route's own local minimum, with the reactants or the products side by side, and their lowest form can lie well under it. A site alone was relaxed once from the clean stack's structure, with no search for lower forms. Against 10 measured activation energies of H₂'s reaction with dangling bonds and of the H's loss, with zero-point terms, HSE06 was 0.35 eV off on average (16% of their size). That missed our marks, but beat predicting no change between like cases. The others' mean misses were: HISS 0.36 eV (17%), r²SCAN 0.39 eV (18%). At the Si and Ge of a channel, its barriers counted from H₂ in the gas were on average 0.33 eV too low (21%), and its energies to free an H atom 0.48 eV too high (18%). Some of the measured barriers count from H₂ dissolved in the oxide, which could move that first error by 0.1 eV (6%) either way. Those are all in Si, SiGe, SiC or SiO₂, and no other material's, passivant's or step's energy was checked."], "members": [{"member": "H in a bond of the channel, with the charge +1", "note": "The step is Si–H + H in a bond of the channel → bare Si + H₂, in a cell of charge +1. In HSE06 and r²SCAN H253 starts on C158 alone, and not midway in a bond.", "HSE06": -0.18, "HISS": -0.15, "r²SCAN": -0.2}, {"member": "H in a bond of the channel, with the charge −1", "note": "The step is Si–H + H in a bond of the channel → bare Si + H₂, in a cell of charge −1. In r²SCAN the path passes a well of at least 0.71 eV, so it is more than one step, and only one of its tops was climbed. The hybrids' values are single points on r²SCAN's path.", "HSE06": -1.3, "HISS": -1.31, "r²SCAN": -1.33}, {"member": "a proton on an anion", "note": "The step is Si–H + H on an anion → bare Si + H₂, in a cell of charge +1.", "HSE06": 1.72, "HISS": 1.82, "r²SCAN": 1.66}], "agreement": {"margin": 0.05, "all methods": {"on_each_member's_sign": {"agree": 3, "disagree": 0}, "on_each_pair's_order": {"agree": 3, "disagree": 0}}, "HISS against HSE06": {"on_each_member's_sign": {"agree": 3, "disagree": 0}, "on_each_pair's_order": {"agree": 3, "disagree": 0}, "mean_difference": 0.04, "mean_absolute_difference_as_percent_of_the_mean_size": 4.4, "mean_absolute_difference_in_changes_between_members_as_percent_of_their_mean_size": 3.6}, "r²SCAN against HSE06": {"on_each_member's_sign": {"agree": 3, "disagree": 0}, "on_each_pair's_order": {"agree": 3, "disagree": 0}, "mean_difference": -0.0367, "mean_absolute_difference_as_percent_of_the_mean_size": 3.4, "mean_absolute_difference_in_changes_between_members_as_percent_of_their_mean_size": 1.3}}}]}